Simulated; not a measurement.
{"formula": "Pd12PtCu3", "space_group": "P4/mmm", "property": "plasma frequency and Fermi velocity", "method": {"name": "r²SCAN", "program": "The DFT code and BoltzTraP2 26.3.1", "known_error": "In our tests on 28 metals, its plasma frequencies missed the measured ones by 13% in the median and were mostly too high, most of all in the magnets Fe and FeSn, at 1.7 and 2.6 times the measured."}, "notes": ["BoltzTraP2 interpolated the bands from 10584 irreducible k-points. The sums over the Fermi surface are at 300 K, without spin–orbit coupling. The plasma frequency is Drude's, unscreened. All electrons are taken to have one mean free path λ, which isn't calculated. Correlations that make electrons heavier are left out.", "These are the figures of the magnetic order that is given, and can change much with that order.", "The remaining notes are on the crystal's structure and ground state.", "The magnetic orders were compared without spin–orbit coupling, which is strong on Pt, and can change which is lowest."], "caution": "The crystal's structure or ground state is in some doubt; see the notes after the results.", "structure": {"cell": {"a": 3.862, "c": 15.409}, "sites": [["Pd", "1a", 0, 0, 0], ["Pd", "1b", 0, 0, 0.5], ["Pd", "2g", 0, 0, 0.2536], ["Pd", "4i", 0, 0.5, 0.1297], ["Pd", "4i", 0, 0.5, 0.3767], ["Pt", "1c", 0.5, 0.5, 0], ["Cu", "1d", 0.5, 0.5, 0.5], ["Cu", "2h", 0.5, 0.5, 0.2533]], "relaxed_in": "r²SCAN", "starting_structure": "a calculated one from the Alexandria database"}, "values": {"plasma_frequency_eV": 4.9, "rms_fermi_velocity_1e5_m_per_s": 3.43, "resistivity_times_mean_free_path_1e-16_ohm_m2": 9.13, "lowest_plasma_frequency_eV": 4.36, "highest_plasma_frequency_eV": 5.15, "resistivity_times_mean_free_path_along_best_axis_1e-16_ohm_m2": 8.32, "resistivity_times_mean_free_path_along_worst_axis_1e-16_ohm_m2": 11.3, "spin_polarisation_of_current_percent": 25}, "ground_state": {"method": "r²SCAN", "program": "dft", "energy_above_hull_meV_per_atom": 10, "magnetic_order": "ferromagnetic", "kind_of_order_is_decided_in_this_method": false}, "notes_on_the_results": {"notes": ["The plasma frequency is 5.15 eV in the ab plane and 4.36 along c, with a root mean square of 4.90.", "The resistivity times λ is 8.32 × 10⁻¹⁶ Ω m² in the ab plane and 11.3 along c, with a harmonic mean of 9.13.", "The mean plasma frequency is 3.87 eV for the majority spin and 3.01 eV for the minority spin, which add in squares. In these sums the two spins have 0.39 and 0.74 states per eV and atom, with root-mean-square velocities of 4.62 and 2.60 × 10⁵ m/s. With one relaxation time, the current's spin polarisation is 25%, in favour of the majority spin.", "The remaining notes are on the crystal's structure and ground state.", "The magnetic order is undecided, since the lowest states are too close to rank with confidence. DFT often gives a metal weak moments that the real one lacks, so this one's may not be real.", "Spin–orbit coupling takes the ground state's largest spin moment from 0.35 to 0.20 μB."]}, "run_times": {"this_property": ["r²SCAN single point with band energies, 82 runs (16 atoms, 1,152 k-points, spin-polarised): from 37 s (bands at 45 k-points) to 4.5 min (bands at 252 k-points) on 16 vCPUs, summing to 2.2 h.", "BoltzTraP2, band interpolation and Boltzmann transport, 5 runs (16 atoms): from 17 s (30 bands, 45 irreducible k-points) to 40 s (31 bands, 1,467 irreducible k-points) on 4 vCPUs (Intel Xeon), summing to 2.2 min.", "BoltzTraP2, band interpolation and Boltzmann transport, 2 runs (16 atoms, 32 bands): 1.7 min (3,900 irreducible k-points) and 9.8 min (10,584 irreducible k-points) on 32 vCPUs.", "Together these used 41 vCPU-hours."]}}